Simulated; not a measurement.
{"material": "amorphous Hf₉₃La₇ oxynitride with 35% N", "nominal_atomic_percent": {"Hf": 34.8, "La": 2.62, "N": 21.9, "O": 40.68}, "how_its_cells_were_made": "The learned potential PET-MAD-S 1.6 cooled 6 melts of about 102 atoms (starting temperature 4300 to 4500 K) at 95 to 300 K/ps, with its pressure corrected to DFT's, to 45% of their starting temperature, and then to 300 K in a few ps. VASP, in r²SCAN+rVV10 without spin, then relaxed each glass's atoms and volume at 0 K. Springs kept the hot anions from pairing. So fast a quench leaves more disorder than a real glass has, and the composition may really crystallise or unmix.", "cell": "Number 6 of 6. One cell's values scatter about the glass's.", "atoms_in_the_cell": {"Hf": 33, "La": 3, "N": 21, "O": 39}, "structure": {"method": "A learned potential's quench, last relaxed in r²SCAN+rVV10 by our DFT code.", "cubic_cell_side_angstrom": 10.761, "positions_angstrom": {"Hf": [[9.34, 4.09, 0.21], [1.11, 3.67, 8.76], [1.39, 6.77, 8.49], [3.01, 1.59, 10.27], [4.47, 8.45, 5.25], [6.52, 10.23, 7.94], [6.07, 0.24, 0.26], [4.24, 5.63, 7.53], [3.73, 8.98, 8.92], [9.68, 5.45, 3.23], [7.65, 2.5, 2.76], [3.43, 1.51, 6.57], [0.99, 9.67, 10.54], [6.75, 4.99, 5.67], [6.73, 9.5, 3.12], [3.99, 5.34, 10.59], [9.26, 7.69, 5.44], [0.58, 6.52, 0.76], [2.06, 3.97, 1.93], [1.35, 9.12, 4.81], [0.16, 1.39, 2.38], [6.51, 6.27, 2.69], [0.79, 0.02, 7.36], [9.04, 1.0, 10.44], [6.4, 2.69, 8.78], [0.32, 2.88, 5.3], [9.25, 0.11, 4.97], [6.29, 1.34, 5.41], [9.17, 5.19, 7.84], [3.93, 3.87, 4.44], [9.82, 8.65, 8.41], [1.31, 5.94, 5.44], [9.37, 9.04, 1.68]], "La": [[3.7, 0.86, 2.91], [3.71, 8.13, 1.71], [7.13, 7.53, 10.21]], "N": [[2.23, 5.29, 7.38], [2.99, 10.33, 10.5], [2.56, 5.89, 1.18], [10.36, 9.43, 6.27], [1.48, 8.91, 8.57], [10.49, 10.7, 1.0], [5.47, 7.79, 3.53], [2.35, 10.64, 6.09], [5.59, 9.35, 9.78], [3.66, 6.91, 9.25], [0.06, 4.6, 1.69], [0.21, 7.35, 4.43], [4.39, 1.87, 4.79], [10.44, 4.74, 4.97], [0.4, 5.39, 9.69], [7.31, 0.74, 9.3], [8.65, 9.09, 3.95], [7.86, 10.33, 1.04], [10.43, 6.9, 7.34], [9.97, 8.18, 10.41], [5.43, 1.35, 7.35]], "O": [[2.11, 1.7, 8.43], [4.74, 9.25, 7.21], [6.11, 1.81, 1.85], [1.44, 8.36, 1.2], [7.15, 3.11, 4.72], [1.43, 2.58, 3.55], [9.9, 7.05, 2.06], [2.41, 5.12, 3.97], [5.55, 4.99, 3.91], [5.48, 6.17, 0.88], [8.04, 6.29, 6.6], [2.25, 3.05, 6.0], [7.87, 8.64, 8.14], [7.85, 2.95, 10.23], [2.66, 3.69, 10.39], [3.06, 9.21, 3.7], [2.6, 7.65, 5.78], [7.51, 0.69, 3.79], [9.65, 1.99, 3.95], [10.48, 3.71, 7.38], [4.9, 4.16, 6.29], [7.74, 0.14, 6.36], [8.45, 5.51, 9.7], [8.07, 4.53, 2.09], [0.37, 10.57, 3.7], [7.97, 6.17, 4.17], [7.45, 3.91, 7.4], [5.08, 4.47, 9.0], [9.24, 2.22, 1.45], [10.51, 2.69, 9.98], [4.94, 1.89, 10.18], [1.93, 1.83, 1.26], [3.88, 3.34, 2.49], [5.14, 10.05, 1.86], [10.4, 1.31, 6.36], [7.47, 7.87, 1.73], [5.55, 10.16, 4.75], [5.33, 6.71, 6.22], [10.27, 10.67, 9.08]]}}, "density": {"method": "The volume that VASP's r²SCAN+rVV10 gave after the learned potential's quench.", "known_error": "It was 4% from the measured density (root mean square) in 45 oxide glasses and dense films.", "g_per_cm3": 9.63}, "thermal_conductivity": {"method": "Calculated by the harmonic theory of Allen and Feldman, in r²SCAN+rVV10 without spin, by our plane-wave PAW DFT code. That relaxed the cell's atoms again at its volume, to 0.003 eV/Å, and found its force constants by perturbation theory, at 500 eV and Γ. They were interpolated to 4×4×4 wavevectors, with the long-ranged forces of the Born charges. A mode's diffusivity sums its couplings to the others by the heat flux, and we gave that sum's delta function a Gaussian's standard deviation of 1.1 meV, which is four spacings of the lower half of the modes. The modes have Bose–Einstein statistics, and the structure is frozen at every temperature. Anharmonicity, the long free paths of sound waves, any electrons' heat and a film's interfaces are left out.", "known_error": "It usually reads low, and it failed its check on films. For about 55 bulk oxide glasses at room temperature, it gave a median 0.8 of the measured value, and 0.65 to 1.1 for eight in ten. About a quarter of those were measured as diffusivities, which we multiplied by our own heat capacities. For 19 oxide and nitride films the median was 0.8 too, but that range was 0.5 to 1.6, and it predicted the changes between one laboratory's films no better than assuming none. In–Zn and In–Ga–Zn oxides read 0.45 to 0.75, and no oxide of Hf or Zr could be checked. Other temperatures are nearly unchecked, and the cold values can be much lower still, as Si₃N₄'s was at 100 K.", "at_300_k_w_per_m_k": 0.815, "along_x_y_and_z_at_300_k_w_per_m_k": [0.807, 0.819, 0.818], "by_temperature_w_per_m_k": {"100 K": 0.414, "150 K": 0.561, "200 K": 0.674, "250 K": 0.756, "300 K": 0.815, "400 K": 0.888, "500 K": 0.929, "600 K": 0.954}}, "dielectric_response": {"method": "Perturbation theory in r²SCAN+rVV10 by our DFT code, on a shifted 2×2×2 mesh, with the ions' part from the harmonic modes at Γ. One soft mode can dominate that part in a cell.", "known_error": "These weren't themselves checked against measurements. In 356 oxide cells both constants were a median 2% above those of a method in VASP, whose static constant erred by about 25% against measured oxides. That one was 1.6 to 1.8 times too high for five of nine films with much La or Zr, and only 0.4 to 0.6 of the four highest measured constants, those of Nb₂O₅, SrTa₂O₆, LaLuO₃ and a bismuth borate.", "electronic_dielectric_constant": 5.55, "static_dielectric_constant": 25.8, "mean_born_charges_e": {"Hf": 4.88, "La": 4.3, "N": -3.28, "O": -2.7}}, "notes_on_the_results": {"remarks": ["2 of the 6 melts showed Bragg peaks at first, and ended amorphous only when cooled again, faster."]}, "run_times": ["r²SCAN+rVV10 relaxation, perturbation theory with a field and Allen–Feldman sums in our DFT code (96 atoms): 761 s on 16 vCPUs (AMD EPYC)."]}